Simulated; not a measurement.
{"series": "Ions by the loss of F from SbHₙF, in the gas", "what_changes": "the number of H ligands, n", "about": "These values are gathered from the members' own records, and the series may have further members that aren't given here. A pair of members is compared in the methods that have both. The methods disagree on it if two put it in opposite orders, each by more than any stated margin, and it's otherwise too close to tell if one is within that margin. Signs are counted likewise. A percentage is null where the mean size is within the margin. Agreement between methods doesn't show that they're right.", "quantities": [{"quantity": "the threshold at 0 K of dissociative attachment, with the electron on what is lost, in eV", "methods_and_checks": ["A threshold is the least energy that an electron has to bring for the parts at rest, with no barrier or resonance calculated, and a negative one means that the step gives out energy. Single points in PySCF, in a triple-zeta basis with diffuse functions (quadruple zeta for CCSD(T)), on ωB97X-D3(BJ) structures, with a shared spin–orbit shift and, unless the value is vertical, zero-point energy. A member may never have been made. Each ion has the lowest form that any start reached. Other isomers weren't searched for, and may lie lower. Thresholds of attachment aren't checked against measurements."], "members": [{"member": "e⁻ + SbF → Sb + F⁻", "ωB97M-V": 0.83, "PBE0-D3(BJ)": 0.85, "r²SCAN-D4": 0.92, "B2GP-PLYP-D3(BJ)": 0.76, "CCSD(T)": 0.73}, {"member": "e⁻ + SbHF → SbH + F⁻", "ωB97M-V": 0.87, "PBE0-D3(BJ)": 0.88, "r²SCAN-D4": 0.92, "B2GP-PLYP-D3(BJ)": 0.82, "CCSD(T)": 0.85}, {"member": "e⁻ + SbH2F → SbH2 + F⁻", "ωB97M-V": 0.96, "PBE0-D3(BJ)": 0.97, "r²SCAN-D4": 1.0, "B2GP-PLYP-D3(BJ)": 0.94, "CCSD(T)": 1.02}], "agreement": {"margin": 0.05, "all methods": {"on_each_member's_sign": {"agree": 3, "disagree": 0}, "on_each_pair's_order": {"agree": 2, "disagree": 0, "too_close_to_tell": 1}}, "PBE0-D3(BJ) against ωB97M-V": {"on_each_member's_sign": {"agree": 3, "disagree": 0}, "on_each_pair's_order": {"agree": 2, "disagree": 0, "too_close_to_tell": 1}, "mean_difference": 0.0133, "mean_absolute_difference_as_percent_of_the_mean_size": 1.5, "mean_absolute_difference_in_changes_between_members_as_percent_of_their_mean_size": 7.7}, "r²SCAN-D4 against ωB97M-V": {"on_each_member's_sign": {"agree": 3, "disagree": 0}, "on_each_pair's_order": {"agree": 2, "disagree": 0, "too_close_to_tell": 1}, "mean_difference": 0.06, "mean_absolute_difference_as_percent_of_the_mean_size": 6.8, "mean_absolute_difference_in_changes_between_members_as_percent_of_their_mean_size": 38.5}, "B2GP-PLYP-D3(BJ) against ωB97M-V": {"on_each_member's_sign": {"agree": 3, "disagree": 0}, "on_each_pair's_order": {"agree": 2, "disagree": 0, "too_close_to_tell": 1}, "mean_difference": -0.0467, "mean_absolute_difference_as_percent_of_the_mean_size": 5.3, "mean_absolute_difference_in_changes_between_members_as_percent_of_their_mean_size": 38.5}, "CCSD(T) against ωB97M-V": {"on_each_member's_sign": {"agree": 3, "disagree": 0}, "on_each_pair's_order": {"agree": 2, "disagree": 0, "too_close_to_tell": 1}, "mean_difference": -0.02, "mean_absolute_difference_as_percent_of_the_mean_size": 6.8, "mean_absolute_difference_in_changes_between_members_as_percent_of_their_mean_size": 123.1}}}, {"quantity": "the threshold at 0 K of dissociative ionisation, in eV", "methods_and_checks": ["A threshold is the least energy that an electron has to bring for the parts at rest, with no barrier or resonance calculated, and a negative one means that the step gives out energy. Single points in PySCF, in a triple-zeta basis with diffuse functions (quadruple zeta for CCSD(T)), on ωB97X-D3(BJ) structures, with a shared spin–orbit shift and, unless the value is vertical, zero-point energy. A member may never have been made. Each ion has the lowest form that any start reached. Other isomers weren't searched for, and may lie lower. The check that follows covers only the members that are marked as within it. On 16 measured thresholds of dissociative ionisation (of halomethanes, three hydrides and three carbonyls), ωB97M-V is off by a mean of 0.25 eV (2.1%), which passes the limit of 3% that was set beforehand, as do its trends."], "members": [{"member": "e⁻ + SbF → Sb⁺ + F + 2 e⁻", "note": "One determinant may give only part of the spin–orbit lowering of the free Sb⁺, so thresholds that produce it may be too high.", "ωB97M-V": 12.75, "PBE0-D3(BJ)": 12.81, "r²SCAN-D4": 13.08, "B2GP-PLYP-D3(BJ)": 12.73, "CCSD(T)": 12.78}, {"member": "e⁻ + SbHF → SbH⁺ + F + 2 e⁻", "ωB97M-V": 12.79, "PBE0-D3(BJ)": 12.81, "r²SCAN-D4": 13.06, "B2GP-PLYP-D3(BJ)": 12.76, "CCSD(T)": 12.82}, {"member": "e⁻ + SbH2F → SbH2⁺ + F + 2 e⁻", "ωB97M-V": 12.93, "PBE0-D3(BJ)": 12.92, "r²SCAN-D4": 13.16, "B2GP-PLYP-D3(BJ)": 12.91, "CCSD(T)": 12.96}], "agreement": {"margin": 0.05, "all methods": {"on_each_member's_sign": {"agree": 3, "disagree": 0}, "on_each_pair's_order": {"agree": 2, "disagree": 0, "too_close_to_tell": 1}}, "PBE0-D3(BJ) against ωB97M-V": {"on_each_member's_sign": {"agree": 3, "disagree": 0}, "on_each_pair's_order": {"agree": 2, "disagree": 0, "too_close_to_tell": 1}, "mean_difference": 0.0233, "mean_absolute_difference_as_percent_of_the_mean_size": 0.2, "mean_absolute_difference_in_changes_between_members_as_percent_of_their_mean_size": 38.9}, "r²SCAN-D4 against ωB97M-V": {"on_each_member's_sign": {"agree": 3, "disagree": 0}, "on_each_pair's_order": {"agree": 2, "disagree": 0, "too_close_to_tell": 1}, "mean_difference": 0.277, "mean_absolute_difference_as_percent_of_the_mean_size": 2.2, "mean_absolute_difference_in_changes_between_members_as_percent_of_their_mean_size": 55.6}, "B2GP-PLYP-D3(BJ) against ωB97M-V": {"on_each_member's_sign": {"agree": 3, "disagree": 0}, "on_each_pair's_order": {"agree": 2, "disagree": 0, "too_close_to_tell": 1}, "mean_difference": -0.0233, "mean_absolute_difference_as_percent_of_the_mean_size": 0.2, "mean_absolute_difference_in_changes_between_members_as_percent_of_their_mean_size": 5.6}, "CCSD(T) against ωB97M-V": {"on_each_member's_sign": {"agree": 3, "disagree": 0}, "on_each_pair's_order": {"agree": 2, "disagree": 0, "too_close_to_tell": 1}, "mean_difference": 0.03, "mean_absolute_difference_as_percent_of_the_mean_size": 0.2, "mean_absolute_difference_in_changes_between_members_as_percent_of_their_mean_size": 0.0}}}, {"quantity": "the threshold at 0 K of dissociative attachment, with the electron on what remains, in eV", "methods_and_checks": ["A threshold is the least energy that an electron has to bring for the parts at rest, with no barrier or resonance calculated, and a negative one means that the step gives out energy. Single points in PySCF, in a triple-zeta basis with diffuse functions (quadruple zeta for CCSD(T)), on ωB97X-D3(BJ) structures, with a shared spin–orbit shift and, unless the value is vertical, zero-point energy. A member may never have been made. Each ion has the lowest form that any start reached. Other isomers weren't searched for, and may lie lower. Thresholds of attachment aren't checked against measurements."], "members": [{"member": "e⁻ + SbF → Sb⁻ + F", "ωB97M-V": 3.1, "PBE0-D3(BJ)": 3.02, "r²SCAN-D4": 3.13, "B2GP-PLYP-D3(BJ)": 3.15, "CCSD(T)": 3.1}, {"member": "e⁻ + SbHF → SbH⁻ + F", "ωB97M-V": 2.95, "PBE0-D3(BJ)": 2.86, "r²SCAN-D4": 2.98, "B2GP-PLYP-D3(BJ)": 3.01, "CCSD(T)": 2.97}, {"member": "e⁻ + SbH2F → SbH2⁻ + F", "ωB97M-V": 2.98, "PBE0-D3(BJ)": 2.89, "r²SCAN-D4": 3.01, "B2GP-PLYP-D3(BJ)": 3.05, "CCSD(T)": 3.03}], "agreement": {"margin": 0.05, "all methods": {"on_each_member's_sign": {"agree": 3, "disagree": 0}, "on_each_pair's_order": {"agree": 2, "disagree": 0, "too_close_to_tell": 1}}, "PBE0-D3(BJ) against ωB97M-V": {"on_each_member's_sign": {"agree": 3, "disagree": 0}, "on_each_pair's_order": {"agree": 2, "disagree": 0, "too_close_to_tell": 1}, "mean_difference": -0.0867, "mean_absolute_difference_as_percent_of_the_mean_size": 2.9, "mean_absolute_difference_in_changes_between_members_as_percent_of_their_mean_size": 6.7}, "r²SCAN-D4 against ωB97M-V": {"on_each_member's_sign": {"agree": 3, "disagree": 0}, "on_each_pair's_order": {"agree": 2, "disagree": 0, "too_close_to_tell": 1}, "mean_difference": 0.03, "mean_absolute_difference_as_percent_of_the_mean_size": 1.0, "mean_absolute_difference_in_changes_between_members_as_percent_of_their_mean_size": 0.0}, "B2GP-PLYP-D3(BJ) against ωB97M-V": {"on_each_member's_sign": {"agree": 3, "disagree": 0}, "on_each_pair's_order": {"agree": 2, "disagree": 0, "too_close_to_tell": 1}, "mean_difference": 0.06, "mean_absolute_difference_as_percent_of_the_mean_size": 2.0, "mean_absolute_difference_in_changes_between_members_as_percent_of_their_mean_size": 13.3}, "CCSD(T) against ωB97M-V": {"on_each_member's_sign": {"agree": 3, "disagree": 0}, "on_each_pair's_order": {"agree": 2, "disagree": 0, "too_close_to_tell": 1}, "mean_difference": 0.0233, "mean_absolute_difference_as_percent_of_the_mean_size": 0.8, "mean_absolute_difference_in_changes_between_members_as_percent_of_their_mean_size": 33.3}}}]}